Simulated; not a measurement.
{"formula": "Ca8Sb5P", "space_group": "I-4", "property": "plasma frequency and Fermi velocity", "method": {"name": "r²SCAN+rVV10", "program": "The DFT code and BoltzTraP2 26.3.1", "known_error": "In our tests on 28 metals, its plasma frequencies missed the measured ones by 13% in the median and were mostly too high, most of all in the magnets Fe and FeSn, at 1.7 and 2.6 times the measured."}, "notes": ["BoltzTraP2 interpolated the bands from 75 irreducible k-points. The sums over the Fermi surface are at 300 K, without spin–orbit coupling. The plasma frequency is Drude's, unscreened. All electrons are taken to have one mean free path λ, which isn't calculated. Correlations that make electrons heavier are left out."], "values": {"plasma_frequency_eV": 1.91, "rms_fermi_velocity_1e5_m_per_s": 2.45, "resistivity_times_mean_free_path_1e-16_ohm_m2": 37.5, "lowest_plasma_frequency_eV": 1.82, "highest_plasma_frequency_eV": 1.96, "resistivity_times_mean_free_path_along_best_axis_1e-16_ohm_m2": 34.9, "resistivity_times_mean_free_path_along_worst_axis_1e-16_ohm_m2": 44.3}, "structure": {"cell": {"a": 9.272, "c": 9.381}, "sites": [["Ca", "8g", 0.0699, 0.1931, 0.3012], ["Ca", "8g", 0.0741, 0.3292, 0.9579], ["Sb", "2a", 0, 0, 0], ["Sb", "8g", 0.122, 0.2516, 0.6296], ["P", "2c", 0, 0.5, 0.25]], "relaxed_in": "r²SCAN+rVV10", "starting_structure": "a calculated one from the Alexandria database"}, "ground_state": {"method": "r²SCAN+rVV10", "program": "dft", "energy_above_hull_meV_per_atom": 47, "magnetic_order": "none"}, "notes_on_the_results": {"notes": ["The plasma frequency is 1.96 eV in the ab plane and 1.82 along c, with a root mean square of 1.91. On their own k-mesh, these sums have 0.67 states per eV and atom at the Fermi level.", "The resistivity times λ is 34.9 × 10⁻¹⁶ Ω m² in the ab plane and 44.3 along c, with a harmonic mean of 37.5.", "The remaining notes are on the crystal's structure and ground state.", "The ground state's Fermi level lies about 0.7 eV below a gap of about 1.4 eV, with 2 holes between them for every 14 atoms."]}, "run_times": {"this_property": ["r²SCAN+rVV10 single point with band energies, 3 runs (14 atoms, 108 k-points): from 13 s (bands at 32 k-points) to 76 s (bands at 320 k-points) on 16 vCPUs (AMD EPYC), summing to 1.8 min.", "BoltzTraP2, band interpolation and Boltzmann transport, 2 runs (14 atoms, 5 bands): 3 s (32 irreducible k-points) and 3 s (75 irreducible k-points) on 4 vCPUs (AMD EPYC).", "Together these used 29 vCPU-minutes."]}}